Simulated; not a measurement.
{"formula": "MnPd5Au6", "space_group": "Cmmm", "property": "Mössbauer parameters", "of": {"nucleus": "197Au"}, "method": {"name": "r²SCAN", "program": "dft", "known_error": "Those of linear gold(I) were 11 to 38% too small, and those of square-planar gold(III) up to 1.9 mm/s off, most of all where the measured one is near zero. These runs use the DFT code's usual PAW data, as the ground state did."}, "notes": ["The hyperfine field rests on the calculated magnetic order, leaves out its orbital and dipolar parts, which can be as large, and isn't given as a value. It has hardly been tested at this nucleus, and may be several times off.", "Spin–orbit coupling is left out, which can move the gradients at and beside Au. In our tests it moved some heavy elements' by next to nothing, and Bi's in Bi₂Se₃ by over half.", "The gradients are those of the magnetic state, whose order, uneven filling of the orbitals or slight distortion can give a site a gradient or an asymmetry that the structure's symmetry forbids.", "Where the asymmetry is near 1, the signs and Vzz's axis say little.", "The remaining notes are on the crystal's structure and ground state.", "r²SCAN can give a metal moments that are too large, or that the real one lacks, and can choose the wrong order."], "caution": "The crystal's structure or ground state is in some doubt; see the notes after the results.", "values": {"sites": {"Au1": {"isomer_shift_mm_per_s": null, "quadrupole_splitting_mm_per_s": 0.57, "Vzz_1e21_V_per_m2": 4.77, "asymmetry": 0.93, "Vzz_axis": "along a", "contact_hyperfine_field_T": null}, "Au2": {"isomer_shift_mm_per_s": null, "quadrupole_splitting_mm_per_s": 0.51, "Vzz_1e21_V_per_m2": 4.74, "asymmetry": 0.27, "Vzz_axis": "along its bonds to Mn and Pd", "contact_hyperfine_field_T": null}}}, "structure": {"cell": {"a": 4.044, "b": 12.093, "c": 7.931}, "sites": [["Mn", "2a", 0, 0, 0], ["Pd", "2d", 0, 0, 0.5], ["Pd", "4i", 0, 0.3374, 0], ["Pd", "4j", 0, 0.3337, 0.5], ["Au", "4l", 0, 0.5, 0.2502], ["Au", "8n", 0, 0.1668, 0.2491]], "relaxed_in": "r²SCAN", "starting_structure": "a calculated one from the Alexandria database"}, "ground_state": {"method": "r²SCAN", "program": "dft", "energy_above_hull_meV_per_atom": 9, "magnetic_order": "ferromagnetic", "kind_of_order_is_decided_in_this_method": false}, "notes_on_the_results": {"notes": ["The parameters are for atoms at rest. Velocities are for the γ ray of 77.3 keV. The splitting has the sign of eQVzz, for the ground level's tabulated quadrupole moment Q of +547 mb (Stone, IAEA, INDC(NDS)-0833, 2021). A site's number counts its element's sites in the structure's order.", "At Au1 the isomer shift comes out as +0.94 mm/s.", "At Au1 the calculation gives a contact hyperfine field of −50.1 T, counted as positive along the crystal's net spin moment.", "At Au2 the isomer shift comes out as +0.69 mm/s.", "At Au2 the calculation gives a contact hyperfine field of −25.6 T, counted as positive along the crystal's net spin moment.", "By Löwdin's projections in the DFT code, Au1's d orbitals hold 9.73 electrons, and dxy + dx²−y² − (dxz + dyz)/2 − dz² is +0.01, with z along the axis of Vzz; Au2's d orbitals hold 9.73 electrons, and dxy + dx²−y² − (dxz + dyz)/2 − dz² is +0.01, with z along the axis of Vzz. These counts move charge from anions to cations, so they compare only between sites with like neighbours, and to about 0.03 electron. A positive imbalance makes Vzz more positive, but uneven p orbitals, which aren't counted, often outweigh it.", "The isomer shift is against a source in Pt, from the density at the nucleus by a straight line that is fitted to the measured shifts of 12 sites. It misses those by nearly a fifth of their range, so the shift isn't given as a value.", "The remaining notes are on the crystal's structure and ground state.", "The magnetic order is undecided, since the lowest states are too close to rank with confidence."]}, "run_times": {"this_property": ["r²SCAN single point with electric field gradients, 3 runs (12 atoms, 960 k-points, spin-polarised): 50 s to 3.7 min each on 16 vCPUs (Intel Xeon), summing to 6.1 min.", "r²SCAN search for the lowest filling of the orbitals with electric field gradients (12 atoms, 960 k-points, spin-polarised): 8.6 min on 16 vCPUs (Intel Xeon).", "r²SCAN single point with electric field gradients on a coarser k-mesh as a check (12 atoms, 432 k-points, spin-polarised): 43 s on 16 vCPUs (Intel Xeon).", "r²SCAN single point (12 atoms, 432 k-points, spin-polarised): 56 s on 16 vCPUs (AMD EPYC).", "Together these used 4.4 vCPU-hours."]}}